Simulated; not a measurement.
{"formula": "CaZrSiO5", "space_group": "C2/c", "property": "electric field gradients and quadrupole couplings", "method": {"name": "r²SCAN", "program": "dft", "known_error": "In our tests on 74 crystals, 83 quadrupole couplings of various elements lay typically 10% from the measured ones, and within 25% four times in five, though small ones can be far off."}, "notes": ["The gradients are for atoms at rest. Vzz is the tensor's principal value of largest size. A coupling is the size of eQVzz/h, for the isotope's tabulated quadrupole moment Q (Stone, IAEA, INDC(NDS)-0833, 2021). A site's number counts its element's sites in the structure's order.", "The remaining notes are on the crystal's structure and ground state.", "The gap in r²SCAN is typically 20 to 30% too narrow, by our tests."], "caution": "Some of these results are doubtful; see the notes after them.", "values": {"sites": {"Ca": {"Vzz_1e21_V_per_m2": 6.36, "asymmetry": 0.86, "isotope": "43Ca", "quadrupole_coupling_size_MHz": 6.27, "highest_NQR_line_MHz": 1.24}, "Zr": {"Vzz_1e21_V_per_m2": -15.0, "asymmetry": 0.25, "isotope": "91Zr", "quadrupole_coupling_size_MHz": 63.9, "highest_NQR_line_MHz": 18.9}, "Si": {"Vzz_1e21_V_per_m2": -0.9, "asymmetry": 0.87}, "O1": {"Vzz_1e21_V_per_m2": -1.16, "asymmetry": 0.7, "Vzz_axis": "along c", "isotope": "17O", "quadrupole_coupling_size_MHz": 0.719, "highest_NQR_line_MHz": 0.2}, "O2": {"Vzz_1e21_V_per_m2": 4.86, "asymmetry": 0.27, "Vzz_axis": "towards a neighbouring Si", "isotope": "17O", "quadrupole_coupling_size_MHz": 3.01, "highest_NQR_line_MHz": 0.89}, "O3": {"Vzz_1e21_V_per_m2": 4.59, "asymmetry": 0.27, "Vzz_axis": "towards a neighbouring Si", "isotope": "17O", "quadrupole_coupling_size_MHz": 2.84, "highest_NQR_line_MHz": 0.84}}}, "structure": {"cell": {"a": 6.745, "b": 8.947, "c": 7.383, "beta": 113.17}, "sites": [["Ca", "4e", 0, 0.3353, 0.25], ["Zr", "4a", 0, 0, 0], ["Si", "4e", 0, 0.6792, 0.25], ["O", "4e", 0, 0.0881, 0.25], ["O", "8f", 0.1081, 0.2147, 0.6318], ["O", "8f", 0.1734, 0.4343, 0.9072]], "relaxed_in": "r²SCAN", "starting_structure": "a calculated one from the Alexandria database"}, "ground_state": {"method": "r²SCAN", "program": "dft", "energy_above_hull_meV_per_atom": 21, "magnetic_order": "none"}, "notes_on_the_results": {"notes": ["By Löwdin's projections, O1's p orbital along the axis of Vzz holds 1.66 electrons, and the two across it 1.67 each on average; O2's p orbital along the axis of Vzz holds 1.63 electrons, and the two across it 1.75 each on average; O3's p orbital along the axis of Vzz holds 1.63 electrons, and the two across it 1.75 each on average. These counts move charge from anions to cations, so they compare only between sites with like neighbours, and to about 0.03 electron. In our tests an imbalance of under 0.2 electron followed the gradient poorly.", "Where the asymmetry is near 1, Vzz's sign and axis say little."]}, "run_times": {"this_property": ["r²SCAN single point with electric field gradients (16 atoms, 245 k-points): 7 s on 16 vCPUs (AMD EPYC).", "r²SCAN single point (16 atoms, 245 k-points): 9 s on 16 vCPUs (AMD EPYC).", "Together these used 4.3 vCPU-minutes."]}}